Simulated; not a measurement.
{"material": "amorphous Ti₀.₆Hf₀.₄O₂ on GaN", "family": "amorphous insulators on GaN and silicon carbide", "design": {"channel": "GaN", "host": "Ti", "guest": "Hf", "share": 0.4, "nitrogen": 0}, "what": "one cell of amorphous Ti₀.₆Hf₀.₄O₂", "formula": "Hf14Ti21O70", "method": "Quenched from the melt with the learned potential PET-MAD, which also gave the vibrations, and relaxed with its cell in r²SCAN (our DFT code). The gap with vibrations is from one snapshot, so its difference from the gap at rest is noisy. A gap is at Γ. It passes over one filled level for every 20 anions, and up to as many empty ones that are spread over fewer than ten atoms. The optical permittivity is from r²SCAN in VASP.", "check_against_measurements": {"summary": "Barriers for holes were compared with 18 photoemission values from three groups, mostly of simple oxides on GaN. A change of insulator within one group's values was 0.63 eV off, against 1.03 eV for predicting no change, but among the metal oxides alone it was hardly better than predicting no change. Barriers for electrons failed the same check (1.6 eV off, no better than no change), and oxynitrides, the interface's own dipole and the other properties are unchecked.", "properties": {"barrier for holes": {"bar": "missed, with an error in a change of 0.63 eV, where 0.5 was allowed and predicting no change gives 1.03", "least_change_taken_as_resolved": "0.65 eV"}}, "failed": {"barrier for electrons": "an error in a change of 1.63 eV, against a bar of 0.50 and 1.60 for predicting no change"}}, "known_limit": "Against 12 measured cases on GaN and SiC, ten of this method's conduction edges were within about 0.8 eV, as often high as low. MgO's was about 3 eV too low, and that of an oxide of Al and Ti 1.5 eV too high. So a change in the barrier for electrons between insulators was no better than predicting none.", "caveats": ["By our own rule, a cell is partly crystallised if its cations' strongest Bragg peak is over half a perfect crystal's. Glassy ones have 0.15 to 0.4 of it, and some lie between.", "The hybrid's gaps of these glasses can miss those of real films by about 2 eV either way. Silica's is 9.9 eV against a measured 8.9 (Afanas'ev and Stesmans, 2000), and MgO's barriers on GaN are 2.3 eV for holes and 0.1 for electrons, against a measured 1.2 and 2.8 (Supardan and colleagues, 2019)."], "quench_ps": 14.1, "partly_crystallised": false, "density_g_cm3": 5.791, "optical_permittivity_zz": 4.647, "gap_ev": {"r2scan": 3.595, "hse06": 4.82, "dielectric_dependent_pbe0": 5.25, "dielectric_dependent_pbe0_with_vibrations": 5.041}, "cations": {"Hf": {"anions_around": 6.357, "median_bond_angstrom": 2.103}, "Ti": {"anions_around": 5.524, "median_bond_angstrom": 1.944}}, "largest_force_left_ev_angstrom": 0.029, "structure_from_learned_potential": {"lattice_angstrom": [[10.995, 0.0, 0.0], [0.0, 10.995, 0.0], [0.0, 0.0, 10.995]], "sites_fractional": [["O", 0.5139, 0.1863, 0.2164], ["Hf", 0.2782, 0.0706, 0.8908], ["Ti", 0.8989, 0.2147, 0.381], ["O", 0.2323, 0.2894, 0.9453], ["Hf", 0.3872, 0.3615, 0.8638], ["O", 0.8095, 0.552, 0.6489], ["O", 0.8609, 0.1648, 0.5369], ["Hf", 0.7294, 0.0266, 0.4953], ["O", 0.6892, 0.2922, 0.0946], ["O", 0.3462, 0.7406, 0.062], ["Ti", 0.8152, 0.4709, 0.3349], ["O", 0.2714, 0.675, 0.6582], ["O", 0.8737, 0.7299, 0.5094], ["Ti", 0.4672, 0.857, 0.0664], ["O", 0.7922, 0.5144, 0.0937], ["O", 0.5829, 0.5928, 0.5936], ["O", 0.0313, 0.231, 0.0922], ["O", 0.6972, 0.0109, 0.0905], ["O", 0.2487, 0.4909, 0.1438], ["Ti", 0.7116, 0.7053, 0.5836], ["O", 0.9906, 0.8226, 0.3495], ["O", 0.0952, 0.4888, 0.5824], ["Ti", 0.4341, 0.1899, 0.361], ["O", 0.7818, 0.3374, 0.7194], ["O", 0.3016, 0.5269, 0.8986], ["O", 0.543, 0.5263, 0.0954], ["O", 0.17, 0.0557, 0.0355], ["Ti", 0.1412, 0.7792, 0.2846], ["O", 0.9105, 0.955, 0.5479], ["O", 0.0217, 0.7301, 0.6932], ["O", 0.0217, 0.463, 0.0507], ["Ti", 0.7629, 0.1822, 0.7848], ["Ti", 0.1636, 0.3436, 0.0801], ["Ti", 0.6503, 0.4485, 0.688], ["O", 0.3892, 0.0232, 0.6411], ["O", 0.3041, 0.0837, 0.3566], ["O", 0.6318, 0.1585, 0.8741], ["O", 0.8763, 0.3308, 0.2516], ["Ti", 0.552, 0.4957, 0.4329], ["O", 0.2383, 0.6373, 0.3377], ["Ti", 0.5448, 0.8305, 0.3769], ["O", 0.5022, 0.6756, 0.3794], ["O", 0.1995, 0.9159, 0.2372], ["O", 0.5508, 0.1058, 0.451], ["O", 0.6656, 0.1065, 0.6514], ["O", 0.0326, 0.2841, 0.6497], ["Ti", 0.9482, 0.426, 0.6318], ["Hf", 0.5757, 0.1418, 0.0439], ["O", 0.4379, 0.384, 0.3033], ["O", 0.3751, 0.2579, 0.5216], ["Ti", 0.2857, 0.4655, 0.3215], ["Hf", 0.9928, 0.079, 0.9542], ["O", 0.8484, 0.6661, 0.9319], ["O", 0.6545, 0.4258, 0.3007], ["Ti", 0.5528, 0.3777, 0.1609], ["Ti", 0.0113, 0.8259, 0.5367], ["O", 0.1742, 0.1467, 0.5591], ["Hf", 0.49, 0.1744, 0.6419], ["O", 0.2653, 0.3926, 0.7079], ["O", 0.6099, 0.3794, 0.5266], ["Ti", 0.2017, 0.3185, 0.5668], ["Ti", 0.2405, 0.6263, 0.0288], ["O", 0.3859, 0.1858, 0.8007], ["O", 0.118, 0.9338, 0.6454], ["O", 0.5227, 0.3479, 0.7343], ["Ti", 0.8083, 0.9607, 0.1928], ["Hf", 0.1748, 0.5536, 0.7469], ["O", 0.4705, 0.3067, 0.0176], ["O", 0.186, 0.3712, 0.4041], ["Hf", 0.3318, 0.6906, 0.4897], ["O", 0.7291, 0.8764, 0.3371], ["O", 0.7611, 0.7591, 0.7277], ["Ti", 0.8385, 0.7337, 0.3358], ["Hf", 0.9433, 0.6317, 0.0873], ["O", 0.1131, 0.1105, 0.8137], ["Hf", 0.2693, 0.9889, 0.5205], ["Hf", 0.8711, 0.341, 0.0693], ["Hf", 0.1505, 0.0964, 0.2146], ["O", 0.1801, 0.817, 0.4668], ["O", 0.4363, 0.0161, 0.0052], ["O", 0.88, 0.3948, 0.4661], ["O", 0.6413, 0.854, 0.5332], ["Hf", 0.0117, 0.0953, 0.6476], ["O", 0.7251, 0.6147, 0.3984], ["O", 0.2414, 0.2549, 0.1969], ["Ti", 0.1227, 0.8335, 0.8103], ["O", 0.2683, 0.898, 0.8455], ["O", 0.6338, 0.5299, 0.8379], ["O", 0.9513, 0.0137, 0.1333], ["O", 0.5883, 0.775, 0.9975], ["Hf", 0.664, 0.6112, 0.9893], ["O", 0.8858, 0.0656, 0.7802], ["O", 0.0121, 0.8979, 0.9034], ["O", 0.1355, 0.6783, 0.8949], ["O", 0.0373, 0.1422, 0.3512], ["O", 0.4038, 0.8632, 0.4616], ["O", 0.503, 0.8803, 0.2235], ["O", 0.8639, 0.221, 0.9332], ["Ti", 0.8865, 0.6532, 0.7686], ["O", 0.3771, 0.5105, 0.4717], ["O", 0.9882, 0.5064, 0.7835], ["O", 0.7917, 0.0943, 0.3259], ["O", 0.8411, 0.7797, 0.1634], ["O", 0.9255, 0.5908, 0.277], ["O", 0.1096, 0.6988, 0.1335]]}, "structure_after_r2scan": {"lattice_angstrom": [[10.893, 0.177, -0.076], [0.177, 11.024, 0.047], [-0.076, 0.047, 11.046]], "sites_fractional": [["O", 0.513, 0.1836, 0.216], ["Hf", 0.2812, 0.0705, 0.8909], ["Ti", 0.8981, 0.21, 0.3789], ["O", 0.236, 0.2832, 0.9474], ["Hf", 0.3875, 0.3573, 0.8615], ["O", 0.8065, 0.556, 0.6523], ["O", 0.8603, 0.1677, 0.5349], ["Hf", 0.7278, 0.0283, 0.4956], ["O", 0.6913, 0.2883, 0.0995], ["O", 0.345, 0.7355, 0.0621], ["Ti", 0.8172, 0.4715, 0.3361], ["O", 0.2739, 0.6702, 0.6562], ["O", 0.8745, 0.7311, 0.51], ["Ti", 0.4603, 0.8565, 0.0645], ["O", 0.7903, 0.5141, 0.0921], ["O", 0.5785, 0.5992, 0.5906], ["O", 0.0347, 0.2296, 0.0938], ["O", 0.7066, 0.0096, 0.0895], ["O", 0.2495, 0.4876, 0.1466], ["Ti", 0.7102, 0.7068, 0.5831], ["O", 0.9873, 0.8254, 0.3511], ["O", 0.0906, 0.4915, 0.5823], ["Ti", 0.4291, 0.1911, 0.3572], ["O", 0.7804, 0.341, 0.7207], ["O", 0.2987, 0.5204, 0.8999], ["O", 0.5398, 0.5245, 0.0913], ["O", 0.1745, 0.0538, 0.0353], ["Ti", 0.1379, 0.779, 0.2839], ["O", 0.9085, 0.9558, 0.5514], ["O", 0.023, 0.7312, 0.6954], ["O", 0.0226, 0.4608, 0.0532], ["Ti", 0.7608, 0.1861, 0.7869], ["Ti", 0.1671, 0.3405, 0.0809], ["Ti", 0.6452, 0.452, 0.6874], ["O", 0.3922, 0.0222, 0.6381], ["O", 0.304, 0.081, 0.3578], ["O", 0.6321, 0.1592, 0.8775], ["O", 0.8805, 0.3307, 0.2537], ["Ti", 0.5529, 0.4975, 0.4279], ["O", 0.2364, 0.6383, 0.3399], ["Ti", 0.5431, 0.8301, 0.3721], ["O", 0.5019, 0.6758, 0.3718], ["O", 0.2015, 0.9116, 0.237], ["O", 0.5511, 0.1092, 0.449], ["O", 0.6675, 0.1089, 0.6513], ["O", 0.0321, 0.286, 0.6508], ["Ti", 0.9454, 0.4293, 0.6335], ["Hf", 0.5785, 0.1392, 0.0468], ["O", 0.4386, 0.3823, 0.3029], ["O", 0.3719, 0.2593, 0.5192], ["Ti", 0.2838, 0.4672, 0.3224], ["Hf", 0.995, 0.0794, 0.9546], ["O", 0.8446, 0.6654, 0.9323], ["O", 0.6549, 0.43, 0.2978], ["Ti", 0.5518, 0.3766, 0.16], ["Ti", 0.0123, 0.8262, 0.5388], ["O", 0.1727, 0.147, 0.5589], ["Hf", 0.4879, 0.1737, 0.6403], ["O", 0.2623, 0.3905, 0.7071], ["O", 0.614, 0.3848, 0.5267], ["Ti", 0.1981, 0.3195, 0.5662], ["Ti", 0.2401, 0.6233, 0.0295], ["O", 0.3868, 0.1835, 0.7978], ["O", 0.1195, 0.9335, 0.6469], ["O", 0.522, 0.347, 0.7314], ["Ti", 0.817, 0.9575, 0.1947], ["Hf", 0.1737, 0.5554, 0.7457], ["O", 0.4724, 0.3067, 0.017], ["O", 0.183, 0.3752, 0.4036], ["Hf", 0.3349, 0.6909, 0.4905], ["O", 0.7268, 0.8734, 0.3321], ["O", 0.7591, 0.7636, 0.7263], ["Ti", 0.8383, 0.7327, 0.338], ["Hf", 0.9415, 0.6299, 0.0893], ["O", 0.1131, 0.1105, 0.8137], ["Hf", 0.2688, 0.9887, 0.5206], ["Hf", 0.8722, 0.3406, 0.0715], ["Hf", 0.1522, 0.0937, 0.2137], ["O", 0.1797, 0.818, 0.4677], ["O", 0.4394, 0.018, 0.0047], ["O", 0.8792, 0.3963, 0.4688], ["O", 0.641, 0.8569, 0.5279], ["Hf", 0.0113, 0.0977, 0.6483], ["O", 0.7277, 0.6151, 0.4002], ["O", 0.2453, 0.2499, 0.1993], ["Ti", 0.1251, 0.8364, 0.8117], ["O", 0.272, 0.8966, 0.8497], ["O", 0.6254, 0.5325, 0.8364], ["O", 0.959, 0.0146, 0.1358], ["O", 0.5865, 0.7769, 0.0003], ["Hf", 0.6584, 0.6099, 0.9873], ["O", 0.8862, 0.0691, 0.7804], ["O", 0.0128, 0.8994, 0.9048], ["O", 0.1371, 0.6799, 0.8943], ["O", 0.039, 0.1355, 0.3515], ["O", 0.4043, 0.8612, 0.4616], ["O", 0.4976, 0.8834, 0.2199], ["O", 0.8649, 0.2243, 0.934], ["Ti", 0.8864, 0.6569, 0.7717], ["O", 0.3795, 0.5107, 0.4688], ["O", 0.9895, 0.5082, 0.7849], ["O", 0.7936, 0.0896, 0.3269], ["O", 0.8455, 0.7804, 0.1636], ["O", 0.9255, 0.589, 0.2769], ["O", 0.1082, 0.6969, 0.1339]]}, "run_times": ["r²SCAN and HSE06 on the channel's crystal in our DFT code (4 atoms): 11 s on 16 vCPUs (Intel Xeon).", "melt, quench and vibrations of the glass with PET-MAD, 6 runs (105 atoms): 894 to 1,101 s each on 4 vCPUs (Intel Xeon).", "r²SCAN relaxation of the glass in our DFT code, 6 runs (105 atoms): 194 to 494 s each on 16 vCPUs (AMD EPYC).", "levels of the glass in our DFT code, once with HSE06 and twice with dielectric-dependent PBE0, 6 runs (105 atoms): 345 to 821 s each on 16 vCPUs (AMD EPYC, Intel Xeon).", "melt and quench of the insulator on the channel with PET-MAD, 10 runs (282 atoms): 1,257 to 3,407 s each on 16 vCPUs (AMD EPYC).", "r²SCAN relaxation of the stack in our DFT code, 10 runs (372 atoms): 469 to 1,020 s each on 16 vCPUs (AMD EPYC, Intel Xeon)."]}